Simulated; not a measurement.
{"property": "hyperfine couplings of a paramagnetic defect, as ESR and ENDOR would see them", "host": "4H-SiC", "formula": "SiC", "defect": "Fe on a site of Si", "symbol": "Fe_Si", "charge": 2, "spin_S": "1", "lies_on": "the hexagonal site of Si", "method": "Every coupling is calculated by DFT, and not measured, in the plane-wave PAW program VASP 6.6.1 (a patched build), with the tensors as in Szász, Hornos, Marsman and Gali (Phys. Rev. B 88, 075202). Each is under its method's name: the screened hybrid HSE06; DD-PBE0, an unscreened hybrid with a share of 1/ε∞ = 0.151 of exact exchange (with ε∞ from r²SCAN in our DFT code); the meta-GGA r²SCAN; or the GGA PBEsol. With less exact exchange a trapped carrier tends to spread further. The cell has 160 sites, on r²SCAN's lattice from our DFT code, with the Γ point alone, a cutoff of 400 eV and the PAW files C, Fe_pv and Si_GW. The starting structure and the spin came from an earlier search over sites, shapes and spins, in r²SCAN and HSE06 in our DFT code. HSE06 relaxed it at that spin, aiming at forces under 0.05 eV/Å. Each method was then made self-consistent at that one structure and spin, from HSE06's orbitals. To show the one k-point's error, which is probably smaller in the hybrids, PBEsol was also run on a 2×2×2 Monkhorst–Pack mesh. The contact term includes VASP's perturbative term for the core's polarisation at C and Fe, which VASP finds with a GGA's potential in every method. It leaves out the frozen core's polarisation at Si. No zero-field splitting is given, since this method can't give one for spins on heavier atoms or on separate anions. The calculation is scalar-relativistic, with no spin–orbit coupling, and so has no g shift and no orbital term. It has no vibrations either. Nuclear spins, moments and abundances are from EasySpin's table, after Stone (IAEA INDC(NDS)-0658 and 0650).", "lab_check": "For transition-metal guests' own nuclei, the method missed its check against 28 measured couplings: HSE06's median error in a coupling's size was 39%, with 8 within 30%. DD-PBE0's was 39%, r²SCAN's 51% and PBEsol's 48%. Even the 16 d³ and d⁵ ions of V to Fe, which have little orbital moment, were all too small in size in HSE06, by 30 to 57%. The 5 d⁷ and d⁸ ions of Co, Ni and Cu, whose orbital term is left out, were all too large, by 15 to 216%. For nuclei other than transition-metal guests' own, the method passed its check against 73 measured couplings of 45 centres: HSE06's median error in a coupling's size was 7%, with 65 within 30%. DD-PBE0's was 7%, r²SCAN's 10% and PBEsol's 19%. HSE06's median error in 16 measured quadrupole couplings' sizes was 8%, and 58 of 71 centres had the point group of their source's model. Signs weren't checked, and many of the measured values were read from abstracts or from others' tables. Another 8 measured centres have no finished calculation.", "known_error": "In tests in HSE06 on a few centres, the largest coupling of the atom with the most spin changed by up to 7% in a cell twice as large (5 centres, in SiC, AlN, Si₃N₄ and HfO₂), by up to 3% with a higher cutoff and finer grids (9 centres), and by under 1% when relaxed further (10). In the first two of those tests, weaker couplings changed by up to 11% and 6%. All of those were at the Γ point. For five more centres in smaller cells of InGaZnO₄, In₂O₃ and ZnO, three of them at a mean-value point, the higher cutoff and finer grids changed none by over 4%. In narrower gaps the spin reaches further, and the errors are larger: for Se⁺ in Si, in PBEsol, 512 sites on a mesh changed the nearest Si's coupling by about 20%, and a weaker one by over a factor of two. Each PAW file was tested on a few small radicals or free ions, against all-electron X2C in PySCF in the same functional, with the coupling's operator by our own code. Each isotope below has VASP's error in a for the worst test with s-like spin, and for the worst with pure p or d spin, whose a comes from polarisation alone, where there was such a test. Those errors are percentages of the all-electron HSE06 value, and a positive one lies on the side away from zero. With p or d spin, much of r²SCAN's and PBEsol's difference from HSE06 in a is this error in the core's treatment, so b and the atoms' spins compare the functionals more fairly. The field gradients weren't tested in that way. Quadrupole couplings of B, Zn, Ga, Ge and In may be somewhat off. Searching 47 defects again, with three times the random moves, found a state that was over 0.1 eV lower at 5 of their 154 stable charges (3%), all in oxides.", "definitions": "Couplings are for H = S·A·I, with the state's whole spin S, and include the sign of the isotope's magnetic moment. The isotropic part a is the contact term. The axial part b is half of the dipolar principal value of largest size, so an axial tensor has a + 2b along its axis and a − b across it. At g = 2, 28.0 MHz splits a line by 1 mT. Vzz is the electric field gradient's principal value of largest size, and η is |Vxx − Vyy|/|Vzz|. In the methods other than HSE06, b and Vzz are from the principal values whose axes lie nearest to HSE06's. An atom's spin is the net spin, in electrons, of all the space that is nearer to it than to any other atom, so a vacancy's is shared among its neighbours. The parts by angular momentum are those within its PAW sphere, which misses much of a diffuse orbital and can take in some of a neighbour's. Places are in Å from the defect's middle. They and the axes are in the Cartesian frame of the primitive cell below. A small v is a vacancy.", "notes": ["In HSE06 the opposed spins add to -0.85, with up to -0.15 on one atom. If that is a further unpaired electron, and not just polarisation, one determinant isn't a pure spin state, and these couplings lack the projection on to one, which can change them by a third or more.", "Spin lies in the d shell of Fe. Except in high-spin d⁵ and octahedral d³, the missing orbital term can change its couplings by up to a factor of three, or even their sign."], "structure_in_HSE06": {"in_words": "One Fe lies on a 4-fold site of Si, with 4 C at 1.91 Å.", "atoms_as_element_x_y_z_spin": ["Fe 0.00 0.00 0.00 2.83", "C -0.01 1.80 -0.63 -0.15", "C 1.56 -0.91 -0.63 -0.15", "C -1.56 -0.90 -0.63 -0.15", "C 0.00 0.00 1.91 -0.14"]}, "spin_on_all_atoms_by_element": {"HSE06": {"C": -0.97, "Fe": 2.83, "Si": 0.14}, "DD-PBE0": {"C": -0.6, "Fe": 2.45, "Si": 0.15}, "r²SCAN": {"C": -0.49, "Fe": 2.31, "Si": 0.18}, "PBEsol": {"C": 0.0, "Fe": 1.8, "Si": 0.2}, "PBEsol on the mesh": {"C": 0.08, "Fe": 1.72, "Si": 0.2}}, "isotopes": {"⁵⁷Fe": {"I": "1/2", "γ/2π_MHz/T": 1.379, "natural_abundance_percent": 2.119, "tests_on_radicals": {"with pure d spin": {"all_electron_a_in_HSE06_MHz": -40.0, "VASP's_error_percent": {"HSE06": -3, "r²SCAN": 23, "PBEsol": 2}}}}, "¹³C": {"I": "1/2", "γ/2π_MHz/T": 10.708, "natural_abundance_percent": 1.07, "tests_on_radicals": {"with s-like spin": {"all_electron_a_in_HSE06_MHz": 288, "VASP's_error_percent": {"HSE06": 1, "r²SCAN": 9, "PBEsol": 5}}, "with pure p spin": {"all_electron_a_in_HSE06_MHz": 83.2, "VASP's_error_percent": {"HSE06": 5, "r²SCAN": 40, "PBEsol": 19}}, "VASP's_error_in_b_in_HSE06_percent": 3}}, "²⁹Si": {"I": "1/2", "γ/2π_MHz/T": -8.465, "natural_abundance_percent": 4.6832, "tests_on_radicals": {"with s-like spin": {"all_electron_a_in_HSE06_MHz": -416, "VASP's_error_percent": {"HSE06": 1, "r²SCAN": -5, "PBEsol": 2}}, "with pure p spin": {"all_electron_a_in_HSE06_MHz": -145, "VASP's_error_percent": {"HSE06": 3, "r²SCAN": -15, "PBEsol": 8}}, "VASP's_error_in_b_in_HSE06_percent": -1}}}, "about_the_shells": "No symmetry was imposed on the runs. The approximate point group has those of the crystal's operations that keep the nearby atoms within 0.07 Å (0.2 Å in a flexible network, if its bonds match), and the main spins and their couplings within 15%, in HSE06 or on a mesh if one was run. Spins and tensors are averaged over it, since the supercell and its k-point often have less symmetry than the defect. Where they split like nuclei by more than that, the group found is too low. A shell is the nuclei of one element that lie about as far from the defect's middle and whose principal values match within about 5% of the largest, by symmetry or by chance. Its values are their mean, and its place, neighbours and axis are those of one of them. Only the defect's own atoms, those with the most spin and the most strongly coupled are given, and none that lies nearly as close to the defect's image in the next cell. The values are for one frozen structure, whose spin can be gathered on fewer atoms than ESR finds. A real centre that hops or tunnels between like distortions shows their average, and one on another of the host's sites may differ.", "approximate_point_group": "C3v", "shells": [{"nucleus": "⁵⁷Fe", "count": 1, "role": "the defect's own and the one with the most spin in HSE06", "place_Å": "0.00 0.00 0.00", "neighbours": "4 C at 1.91 Å", "spin_on_each_atom": {"HSE06": 2.826, "DD-PBE0": 2.447, "r²SCAN": 2.311, "PBEsol": 1.8, "PBEsol on the mesh": 1.718}, "spin_in_its_sphere_in_HSE06": {"s": 0.023, "p": -0.027, "d": 2.737}, "isotropic_a_MHz": {"HSE06": -7.54, "DD-PBE0": -8.4, "r²SCAN": -2.91, "PBEsol": -8.84, "PBEsol on the mesh": -8.52}, "core's_part_of_a_in_HSE06_MHz": -46.2, "axial_b_MHz": {"HSE06": -0.01, "DD-PBE0": 0.02, "r²SCAN": 0.05, "PBEsol": -0.1, "PBEsol on the mesh": -0.15}, "principal_values_in_HSE06_MHz": [-7.56, -7.52, -7.52]}, {"nucleus": "¹³C", "count": 1, "place_Å": "0.00 0.00 1.91", "from_the_nearest_atom_with_the_most_spin_Å": 1.91, "neighbours": "1 Fe at 1.91 Å and 3 Si at 1.92 to 1.93 Å", "spin_on_each_atom": {"HSE06": -0.145, "DD-PBE0": -0.075, "r²SCAN": -0.045, "PBEsol": 0.024, "PBEsol on the mesh": 0.015}, "spin_in_its_sphere_in_HSE06": {"s": -0.007, "p": -0.094}, "isotropic_a_MHz": {"HSE06": -12.9, "DD-PBE0": -9.6, "r²SCAN": -7.76, "PBEsol": -5.45, "PBEsol on the mesh": -6.3}, "core's_part_of_a_in_HSE06_MHz": 9.25, "axial_b_MHz": {"HSE06": -6.49, "DD-PBE0": -4.44, "r²SCAN": -3.6, "PBEsol": -2.71, "PBEsol on the mesh": -2.91}, "principal_values_in_HSE06_MHz": [-25.9, -6.44, -6.44], "axis_of_b_in_HSE06": "0.00 0.00 1.00"}, {"nucleus": "¹³C", "count": 3, "place_Å": "-0.01 1.80 -0.63", "from_the_nearest_atom_with_the_most_spin_Å": 1.91, "neighbours": "1 Fe at 1.91 Å and 3 Si at 1.92 to 1.93 Å", "spin_on_each_atom": {"HSE06": -0.155, "DD-PBE0": -0.092, "r²SCAN": -0.067, "PBEsol": -0.01, "PBEsol on the mesh": -0.009}, "spin_in_its_sphere_in_HSE06": {"s": -0.007, "p": -0.101}, "isotropic_a_MHz": {"HSE06": -12.1, "DD-PBE0": -9.59, "r²SCAN": -9.59, "PBEsol": -6.62, "PBEsol on the mesh": -6.9}, "core's_part_of_a_in_HSE06_MHz": 10.1, "axial_b_MHz": {"HSE06": -6.19, "DD-PBE0": -4.03, "r²SCAN": -3.18, "PBEsol": -1.94, "PBEsol on the mesh": -2.3}, "principal_values_in_HSE06_MHz": [-24.5, -6.09, -5.82], "axis_of_b_in_HSE06": "0.00 0.95 -0.31"}, {"nucleus": "²⁹Si", "count": 9, "place_Å": "-3.11 0.03 0.03", "from_the_nearest_atom_with_the_most_spin_Å": 3.11, "neighbours": "4 C at 1.87 to 1.92 Å", "spin_on_each_atom": {"HSE06": 0.011, "DD-PBE0": 0.012, "r²SCAN": 0.013, "PBEsol": 0.013, "PBEsol on the mesh": 0.013}, "spin_in_its_sphere_in_HSE06": {"s": 0.003, "p": 0.007, "d": -0.002}, "isotropic_a_MHz": {"HSE06": -13.8, "DD-PBE0": -11.6, "r²SCAN": -12.0, "PBEsol": -9.0, "PBEsol on the mesh": -8.02}, "axial_b_MHz": {"HSE06": -1.19, "DD-PBE0": -1.35, "r²SCAN": -1.41, "PBEsol": -1.59, "PBEsol on the mesh": -1.58}, "principal_values_in_HSE06_MHz": [-16.2, -12.9, -12.3], "axis_of_b_in_HSE06": "0.88 -0.36 -0.31"}, {"nucleus": "²⁹Si", "count": 3, "place_Å": "-1.58 -0.91 2.52", "from_the_nearest_atom_with_the_most_spin_Å": 3.11, "neighbours": "4 C at 1.87 to 1.93 Å", "spin_on_each_atom": {"HSE06": 0.011, "DD-PBE0": 0.012, "r²SCAN": 0.013, "PBEsol": 0.014, "PBEsol on the mesh": 0.013}, "spin_in_its_sphere_in_HSE06": {"s": 0.002, "p": 0.007, "d": -0.001}, "isotropic_a_MHz": {"HSE06": -9.67, "DD-PBE0": -6.96, "r²SCAN": -7.11, "PBEsol": -3.01, "PBEsol on the mesh": -3.09}, "axial_b_MHz": {"HSE06": -1.18, "DD-PBE0": -1.34, "r²SCAN": -1.39, "PBEsol": -1.56, "PBEsol on the mesh": -1.42}, "principal_values_in_HSE06_MHz": [-12.0, -8.87, -8.09], "axis_of_b_in_HSE06": "0.76 0.44 -0.49"}, {"nucleus": "¹³C", "count": 6, "place_Å": "-4.61 -0.89 -0.62", "from_the_nearest_atom_with_the_most_spin_Å": 4.74, "neighbours": "4 Si at 1.88 to 1.90 Å", "spin_on_each_atom": {"HSE06": -0.023, "DD-PBE0": -0.017, "r²SCAN": -0.015, "PBEsol": -0.006, "PBEsol on the mesh": -0.001}, "spin_in_its_sphere_in_HSE06": {"p": -0.015}, "isotropic_a_MHz": {"HSE06": -0.03, "DD-PBE0": 0.32, "r²SCAN": -0.28, "PBEsol": 0.58, "PBEsol on the mesh": 0.48}, "core's_part_of_a_in_HSE06_MHz": 1.59, "axial_b_MHz": {"HSE06": -0.97, "DD-PBE0": -0.62, "r²SCAN": -0.53, "PBEsol": -0.19, "PBEsol on the mesh": -0.21}, "principal_values_in_HSE06_MHz": [-1.96, 1.03, 0.85], "axis_of_b_in_HSE06": "0.96 0.23 0.14"}, {"nucleus": "¹³C", "count": 9, "place_Å": "0.00 -1.78 -3.14", "from_the_nearest_atom_with_the_most_spin_Å": 3.61, "neighbours": "4 Si at 1.87 to 1.90 Å", "spin_on_each_atom": {"HSE06": -0.001, "DD-PBE0": 0.0, "r²SCAN": 0.0, "PBEsol": 0.005, "PBEsol on the mesh": 0.006}, "spin_in_its_sphere_in_HSE06": {"p": -0.001}, "isotropic_a_MHz": {"HSE06": 0.63, "DD-PBE0": 0.71, "r²SCAN": 0.66, "PBEsol": 0.96, "PBEsol on the mesh": 0.95}, "core's_part_of_a_in_HSE06_MHz": 0.17, "axial_b_MHz": {"HSE06": 0.59, "DD-PBE0": 0.59, "r²SCAN": 0.6, "PBEsol": 0.68, "PBEsol on the mesh": 0.71}, "principal_values_in_HSE06_MHz": [1.82, 0.2, -0.12], "axis_of_b_in_HSE06": "0.00 0.56 0.83"}, {"nucleus": "²⁹Si", "count": 9, "place_Å": "-4.62 -0.89 -2.51", "from_the_nearest_atom_with_the_most_spin_Å": 5.33, "neighbours": "4 C at 1.88 to 1.89 Å", "spin_on_each_atom": {"HSE06": 0.001, "DD-PBE0": 0.001, "r²SCAN": 0.001, "PBEsol": 0.0, "PBEsol on the mesh": 0.0}, "spin_in_its_sphere_in_HSE06": {"p": 0.001}, "isotropic_a_MHz": {"HSE06": -1.53, "DD-PBE0": -1.17, "r²SCAN": -1.37, "PBEsol": -0.7, "PBEsol on the mesh": -0.51}, "axial_b_MHz": {"HSE06": -0.13, "DD-PBE0": -0.13, "r²SCAN": -0.12, "PBEsol": -0.12, "PBEsol on the mesh": -0.11}, "principal_values_in_HSE06_MHz": [-1.78, -1.44, -1.36], "axis_of_b_in_HSE06": "0.84 0.14 0.52"}], "agreement_between_methods": {"about": "Each is against HSE06. The overlap is 1 − Σ|s − s′|/Σ(|s| + |s′|) over all atoms, and is 1 where their spins are the same. The counts and the mean are over the shells above that have a principal value of 5 MHz or more in HSE06, and the mean is of the changes' sizes, in the principal value whose axis lies nearest to that of HSE06's largest.", "DD-PBE0": {"overlap_of_the_atoms'_spins": 0.89, "shells_with_the_same_sign_of_a": "5 of 5", "same_strongest_shell": true, "mean_change_in_the_largest_principal_value_percent": 20}, "r²SCAN": {"overlap_of_the_atoms'_spins": 0.85, "shells_with_the_same_sign_of_a": "5 of 5", "same_strongest_shell": false, "mean_change_in_the_largest_principal_value_percent": 33}, "PBEsol": {"overlap_of_the_atoms'_spins": 0.67, "shells_with_the_same_sign_of_a": "5 of 5", "same_strongest_shell": false, "mean_change_in_the_largest_principal_value_percent": 42}}, "host_crystal": {"space_group": "P6_3mc", "primitive_cell_Å": ["3.0779 0.0000 0.0000", "-1.5390 2.6655 0.0000", "0.0000 0.0000 10.0772"], "supercell_matrix": [[0, 4, 0], [2, -1, -1], [-5, -2, 0]], "nearest_image_Å": 12.3}, "run_times": ["a rough start in PBEsol or PBEsol+U, an HSE06 relaxation, and the couplings in HSE06 and then in the three other methods, and in PBEsol on a mesh, in VASP (160 atoms): 10,580 s on 16 vCPUs (Intel Xeon)."]}